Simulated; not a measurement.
{"subject": "Diffusion of one Cu adatom on monolayer 1T-HfS₂", "series": ["Adatoms on monolayer 1T-HfS₂, in which the adatom changes", "Cu adatoms on free-standing monolayers, in which the monolayer changes"], "substrate": "The cell has Hf₁₆S₃₂ and one adatom, in 14.53 × 14.53 Å at 60°, and is 18.4 Å high. The sheet is free-standing, with no atom held, and its unstrained r²SCAN+rVV10 lattice constant is 3.634 Å. The clean slab was relaxed in each semilocal method, also from one random shake, which found nothing lower by over 0.02 eV.", "method": {"r²SCAN+rVV10": "Plane-wave PAW in the DFT code, with a cutoff of 450 eV (the middle of a smooth one), 2 × 2 k-points centred on Γ, Gaussian smearing of 0.01 eV extrapolated to zero, and a dipole correction. Spin is collinear, with a free moment. Each site and saddle is converged to 0.03 eV/Å on DFT's own forces, and each saddle's DFT curvature along its path is negative or nearly zero, unless a doubt says otherwise. Forces had an SCF tolerance of 1e-6 eV an atom, which is looser than the default. Each energy had the default, and the program's search for lower electronic states.", "rev-vdW-DF2": "Converged in the same way at its own lattice constant (-0.1%), with a cutoff of 420 eV. Its points began at r²SCAN+rVV10's, and it had no search of its own for other sites or paths.", "PBEsol": "Converged in the same way at its own lattice constant (-1.0%), with a cutoff of 420 eV. Its points began at r²SCAN+rVV10's, and it had no search of its own for other sites or paths.", "HSE06+D3(BJ)": "Single points on r²SCAN+rVV10's structures, at 420 eV, with the search for lower electronic states. D3 has its published weights, under which its coefficients can jump along a path, so the barriers are HSE06's without it. Only each route's highest saddle was repeated.", "search": "The learned potential PET-MAD-S v1.6.0, corrected to this case's 12 r²SCAN+rVV10 points, proposed the structures. From 8 unlike places it found 2 sites and traced 2 paths between sites. Exchange with the surface's atoms isn't covered. Every energy here is DFT's, but which sites a saddle joins, and the stability of each point in other directions, rest on that corrected potential.", "left_out": "The energies have no zero-point or thermal part, and no spin–orbit coupling. The cell is neutral, and the surface has no defects but those named."}, "known_errors": ["Against 87 measured barriers on flat faces, mostly of metals, r²SCAN+rVV10's median error is 26% (0.08 eV), more often too high than too low, which misses our mark of 20%. Between cases that share an adatom or a substrate and differ by over 0.1 eV, it has the right order in 169 of 186 pairs, with a mean error of 47% of the mean difference. The measurements have errors too, and those of different laboratories sometimes differ severalfold. Only 9 of them aren't on metals (Ge(001), Si(001), TiO2(110), graphene), and there the median error is 31% (0.09 eV), or 26% in PBEsol.", "Against 26 measured adsorption energies of metal atoms, nearly all on metals, r²SCAN+rVV10's median error is 26% (0.53 eV; always guessing the measured median gives 15%), and it binds too strongly in 21. That misses our mark of 10%.", "A harder search from other starts, begun on another potential, was made for 10 random cases of this sort. It changed 1 of 8 barriers by over 0.03 eV (+0.03 eV), and 1 more had a value in only one of the searches. Rearranged structures are only met by chance, and it met one over 0.1 eV below the usual search's lowest in none of those cases. In one its lowest site was 0.4 eV (15%) higher.", "In 5 random cases on sheets, a wider cell changed barriers by a mean of 0.01 eV (2% of their mean size) and at most 0.02 eV, and adsorption energies by a mean of 0.03 eV (1% of their mean size) and at most 0.08 eV. In 1 case the larger cell gave no barrier."], "meanings": "An adsorption energy is from the clean slab and the free atom, and is negative where the atom binds. A barrier for hopping is the highest saddle on the lowest route that was found from the adatom's lowest site to a copy of it, less that site's energy. A structure counts as rearranged, and not as a site, if an atom of the slab has left its place, or if the adatom lies over 2 Å below where it would touch the slab from above (by covalent radii).", "doubts": ["Some of these results are doubtful; see the notes after them."], "energies_eV": {"barrier for hopping, in the easiest direction": {"r²SCAN+rVV10": 0.521, "rev-vdW-DF2": 0.453, "PBEsol": 0.615, "HSE06": 0.38}, "adsorption energy": {"r²SCAN+rVV10": -2.921, "rev-vdW-DF2": -2.585, "PBEsol": -3.283, "HSE06+D3(BJ)": -2.435}}, "agreement_between_methods": ["The barrier for hopping spans 0.235 eV among these 4 methods, or 48% of their mean size.", "The adsorption energy spans 0.848 eV among these 4 methods, or 30% of their mean size.", "They agree on the sign of each energy that more than one of them gives."], "rates_per_second": {"about": "At 25, 100, 250 and 400 °C, for crossing one copy of that saddle from the site that its barrier counts from, by transition-state theory with no tunnelling or recrossing. Every method takes r²SCAN+rVV10's prefactors, which treat the adatom alone, on a held slab, as a quantum harmonic oscillator. The prefactors haven't been checked against measurements, and an error of 0.1 eV in a barrier changes a rate 49-fold at 25 °C and 5.6-fold at 400 °C.", "hopping, in the easiest direction": {"prefactor": "3.3e12, 3.3e12, 3.3e12, 3.3e12 (from vibrations of 3.6, 5.7 and 5.7 THz at the site, and 4.7 and 7.4 THz across the saddle)", "r²SCAN+rVV10": "5.1e3, 3.0e5, 3.1e7, 4.1e8", "rev-vdW-DF2": "7.2e4, 2.5e6, 1.4e8, 1.3e9", "PBEsol": "1.3e2, 1.6e4, 3.9e6, 8.2e7", "HSE06": "1.2e6, 2.4e7, 7.2e8, 4.7e9", "fastest_over_slowest": "9.4e3, 1.5e3, 1.8e2, 57"}}, "routes_in_r²SCAN+rVV10": {"barrier for hopping, in the easiest direction": "Routes of this height span the whole plane. On the corrected potential one of them has 2 moves, of 2.1 and 2.1 Å, and advances by (-1.8, 3.2) Å."}, "sites_and_saddles_in_r²SCAN+rVV10": {"lowest site": {"place": "the site above a chalcogen of the lower plane", "nearest_neighbours_A": "3 S at 2.20, 3 Hf at 2.92", "height_over_the_clean_slab's_outermost_atom_A": 0.5, "most_displaced_atom_of_the_slab": "S, by 0.08 Å", "adatom's_Bader_charge_e": 0.49, "adatom's_Hirshfeld_moment_muB": 0.01, "cell's_moment_muB": 0.5, "atoms_around_the_adatom_A": "Cu 0.00 0.00 0.00; S 0.00 2.15 -0.45; S 1.87 -1.08 -0.45; S -1.87 -1.08 -0.46; Hf 1.86 1.07 -1.99; Hf 0.00 -2.14 -1.99; Hf -1.86 1.07 -1.99; S 0.00 0.00 -3.37"}, "saddle of the hop": {"energy_over_the_lowest_site_eV": 0.521, "place": "1.0 Å from the site above Hf", "nearest_neighbours_A": "2 S at 2.13, 1 Hf at 2.73", "height_over_the_clean_slab's_outermost_atom_A": 0.94, "most_displaced_atom_of_the_slab": "Hf, by 0.17 Å", "adatom's_Bader_charge_e": 0.51, "adatom's_Hirshfeld_moment_muB": 0.0, "adatom's_rough_share_of_the_motion_along_the_path": 0.93, "atoms_around_the_adatom_A": "Cu 0.00 0.00 0.00; S -0.88 -1.72 -0.90; S 1.05 1.62 -0.90; Hf -0.88 0.51 -2.54; S -2.61 1.51 -0.97; S 2.78 -1.61 -0.91; Hf 2.85 0.47 -2.39; Hf 1.02 -2.70 -2.39; S 1.00 -0.58 -3.80"}, "other site 1": {"energy_over_the_lowest_site_eV": 0.298, "place": "the site above Hf", "nearest_neighbours_A": "3 S at 2.25, 1 Hf at 2.62", "height_over_the_clean_slab's_outermost_atom_A": 0.84, "most_displaced_atom_of_the_slab": "Hf, by 0.34 Å", "adatom's_Bader_charge_e": 0.53, "adatom's_Hirshfeld_moment_muB": 0.0, "cell's_moment_muB": 0.5, "atoms_around_the_adatom_A": "Cu 0.00 0.00 0.00; S 1.80 1.04 -0.86; S -1.80 1.04 -0.86; S 0.00 -2.08 -0.86; Hf 0.00 0.00 -2.62; S 0.00 4.17 -0.82; S 3.61 -2.08 -0.82; S -3.61 -2.08 -0.82"}}, "clean_surface": {"band_edges_on_a_Γ_centred_3x3_mesh_from_the_vacuum_eV": {"r²SCAN+rVV10": [-6.71, -5.08], "HSE06+D3(BJ)": [-7.02, -4.89]}, "the_same_at_the_k_points_of_the_adatom's_runs,_which_can_miss_the_edges": {"r²SCAN+rVV10": [-6.71, -5.08], "HSE06+D3(BJ)": [-7.02, -4.89]}}, "free_atom": {"moment_muB": {"r²SCAN+rVV10": 1.0, "rev-vdW-DF2": 1.0, "PBEsol": 1.0, "HSE06+D3(BJ)": 1.0}}, "notes_on_the_results": {"doubts": ["In r²SCAN+rVV10 the lowest site, saddle of the hop and other site 1 have partly filled or nearly touching levels, so the energy and moment there may depend on the cell and the k-mesh, and no polaron was sought.", "For the lowest site and saddle of the hop, the program warned in HSE06+D3(BJ) of excitonic instability.", "For the lowest site and saddle of the hop, the program warned in HSE06+D3(BJ) that the state's uneven filling of the k-points may be an artefact of exact exchange.", "In HSE06+D3(BJ) the lowest site and saddle of the hop have partly filled or nearly touching levels, so the energy and moment there may depend on the cell and the k-mesh, and no polaron was sought."]}, "run_times": ["r²SCAN+rVV10 scan of a sheet's lattice constant in the DFT code (3 atoms): 15 s on 8 vCPUs (AMD EPYC).", "r²SCAN+rVV10 relaxation of a clean slab (48 atoms): 100 s on 16 vCPUs (AMD EPYC).", "search for sites and paths on the learned potential PET-MAD-S v1.6.0 (49 atoms): 102 s on 8 vCPUs (AMD EPYC).", "r²SCAN+rVV10 single points that steer the search in the DFT code, 3 runs (49 atoms): 90 to 221 s each on 16 vCPUs (AMD EPYC, Intel Xeon).", "search for sites and paths on the learned potential PET-MAD-S v1.6.0, corrected to the DFT points so far, 2 runs (49 atoms): 83 to 102 s each on 8 vCPUs (AMD EPYC, Intel Xeon).", "r²SCAN+rVV10 points that settle a minimum, and its search for lower states, in the DFT code, 2 runs (49 atoms): 248 to 258 s each on 16 vCPUs (AMD EPYC).", "r²SCAN+rVV10 points that settle a saddle, and its search for lower states, in the DFT code (49 atoms): 328 s on 16 vCPUs (AMD EPYC).", "r²SCAN+rVV10 single point of a clean slab, with the search for lower states, in the DFT code (48 atoms): 96 s on 16 vCPUs (AMD EPYC).", "r²SCAN+rVV10 states of a free atom in the DFT code (1 atoms): 31 s on 8 vCPUs (AMD EPYC).", "r²SCAN+rVV10 single point of a clean slab, for its band edges, in the DFT code (48 atoms): 9 s on one H200.", "r²SCAN+rVV10 single points for the adatom's vibrations in the DFT code, 2 runs (49 atoms): 188 to 401 s each on 16 vCPUs (AMD EPYC 9755, Intel Xeon 6975P-C).", "rev-vdW-DF2 scan of a sheet's lattice constant in the DFT code (3 atoms): 22 s on 8 vCPUs (AMD EPYC).", "rev-vdW-DF2 relaxation of a clean slab, 2 runs (48 atoms): 21 to 74 s each on 16 vCPUs (AMD EPYC).", "rev-vdW-DF2 single point of a clean slab, with the search for lower states, in the DFT code (48 atoms): 48 s on 16 vCPUs (AMD EPYC).", "rev-vdW-DF2 states of a free atom in the DFT code (1 atoms): 23 s on 8 vCPUs (AMD EPYC).", "rev-vdW-DF2 points that settle a minimum, and its search for lower states, in the DFT code, 2 runs (49 atoms): 191 to 277 s each on 16 vCPUs (AMD EPYC, Intel Xeon).", "rev-vdW-DF2 points that settle a saddle, and its search for lower states, in the DFT code (49 atoms): 231 s on 16 vCPUs (Intel Xeon).", "PBEsol scan of a sheet's lattice constant in the DFT code (3 atoms): 12 s on 8 vCPUs (AMD EPYC).", "PBEsol relaxation of a clean slab, 2 runs (48 atoms): 11 to 49 s each on 16 vCPUs (AMD EPYC).", "PBEsol single point of a clean slab, with the search for lower states, in the DFT code (48 atoms): 43 s on 16 vCPUs (AMD EPYC).", "PBEsol states of a free atom in the DFT code (1 atoms): 11 s on 8 vCPUs (AMD EPYC).", "PBEsol points that settle a minimum, and its search for lower states, in the DFT code, 2 runs (49 atoms): 113 to 399 s each on 16 vCPUs (AMD EPYC, Intel Xeon).", "PBEsol points that settle a saddle, and its search for lower states, in the DFT code (49 atoms): 183 s on 16 vCPUs (Intel Xeon).", "HSE06+D3(BJ) single point of a clean slab, with the search for lower states, in the DFT code (48 atoms): 32 s on one H200.", "HSE06+D3(BJ) states of a free atom in the DFT code (1 atoms): 22 s on 8 vCPUs (AMD EPYC).", "HSE06+D3(BJ) single point of a clean slab, for its band edges, in the DFT code (48 atoms): 13 s on one H200.", "HSE06+D3(BJ) single points, with the search for lower states, in the DFT code (49 atoms): 1,742 s on 32 vCPUs (Intel Xeon)."]}